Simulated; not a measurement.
{"formula": "Ba2SiS4", "space_group": "Ama2", "property": "orbital make-up of the electronic states", "method": {"name": "r²SCAN+rVV10, with Löwdin's projections of the states", "program": "our DFT code", "known_error": "In our tests on 61 crystals, our DFT code and VASP agreed within 0.05 eV on a centre and 1 point on a share nine times in ten, but another choice of orbitals often changes a share by 10 to 60% of itself, and typically moves a centre by 0.1 eV, or by 0.3 for an early metal's d and 0.7 for a metal's p."}, "notes": ["Our DFT code projects the states on free atoms' orbitals, made orthogonal by Löwdin's method, and our own script averages over energy, so counts and shares are approximate.", "A shell's centre is the mean energy of the middle 80% of its filled states, over all its element's atoms, and its marks are the means around their 10% and 90% points. Its count includes its share of the bonds, so a formally empty shell has one too.", "Energies are from the valence-band top, and states are counted down to −17 eV. A shell may have gaps between its marks, so its centre is a mean and needn't be a level. Weight in a distant band can pull a mark far out, and the centre too.", "The shares of the highest filled and the lowest empty state are means over any states that are degenerate with them. Those within 0.3 eV can differ, since a flatter band nearby can outweigh that state.", "The rest of the states lies in shells that aren't named, such as most elements' outer s, or in no orbital, as between the atoms. Most metals' empty p shells aren't projected on, so their neighbours' counts and shares take in part of that weight.", "The empty d shell of Ba is projected on for the shares, and not for the counts.", "The d shell of Ba is wide enough to take in part of the neighbours' states, so its weight in the filled states can be too high.", "These states are calculated without spin–orbit coupling, which would split Ba 5p.", "The remaining notes are on the crystal's structure and ground state.", "The gap in r²SCAN+rVV10 is typically 20 to 30% too narrow, by our tests."], "caution": "The crystal's structure or ground state is in some doubt; see the notes after the results.", "structure": {"cell": {"a": 10.071, "b": 10.545, "c": 7.379}, "sites": [["Ba", "4a", 0, 0, 0], ["Ba", "4b", 0.25, 0.1798, 0.4483], ["Si", "4b", 0.25, 0.2804, 0.9633], ["S", "4b", 0.25, 0.0994, 0.8344], ["S", "4b", 0.25, 0.4167, 0.7469], ["S", "8c", 0.0751, 0.2939, 0.1256]], "relaxed_in": "r²SCAN+rVV10", "starting_structure": "a calculated one from the Open Quantum Materials Database"}, "values": {"filled_shells": {"Ba 5p": {"electrons_per_atom": 6.0, "centre_eV": -11.73, "lower_mark_eV": -12.5, "upper_mark_eV": -10.8}, "Si 3p": {"electrons_per_atom": 2.2, "centre_eV": null, "lower_mark_eV": null, "upper_mark_eV": -2.8}, "S 3p": {"electrons_per_atom": 5.1, "centre_eV": -1.46, "lower_mark_eV": -4.0, "upper_mark_eV": -0.3}}, "shares_within_0.3_eV_of_the_valence_band_top_percent": {"S 3p": 91, "Ba 5d": 5, "the rest": 3}, "shares_within_0.3_eV_of_the_conduction_band_bottom_percent": {"Ba 5d": 79, "S 3p": 5, "Si 3p": 3, "the rest": 13}, "shares_of_the_highest_filled_state_percent": {"S 3p": 94, "Ba 5d": 3, "the rest": 3}, "shares_of_the_lowest_empty_state_percent": {"Ba 5d": 86, "S 3p": 3, "Si 3p": 1, "the rest": 10}}, "ground_state": {"method": "r²SCAN+rVV10", "program": "our DFT code", "energy_above_hull_meV_per_atom": 71, "magnetic_order": "none"}, "notes_on_the_results": {"notes": ["Part of Si 3p lies far down, among the s bands, which pull its lower mark down to −12.3 eV, and can pull its centre too, which comes out at −6.12 eV, so neither is given as a value.", "The highest energy at which Ba 5p holds most of the states is −11.38 eV, with no empty range between that and the next filled states.", "The remaining notes are on the crystal's structure and ground state.", "The crystal lies 71 meV per atom above another structure of this formula, one built by analogy with a form of Sr₂SiS₄, in space group P2_1/m.", "Another structure of this formula, one from the Materials Project in space group Pnma, lies 67 meV per atom below the crystal."]}, "run_times": {"this_property": ["Our DFT code, r²SCAN+rVV10 single point with density of states, 2 runs (14 atoms, 48 k-points, 486-point k-mesh for the density of states): 38 to 40 s each on 16 vCPUs (AMD EPYC).", "Of these, the runs added for the analysis of the shells (methods run: r²SCAN+rVV10) used 10 vCPU-minutes.", "Of these, the runs added for the analysis of the band edges (methods run: r²SCAN+rVV10) used 11 vCPU-minutes.", "A calculation may also rest on runs that weren't added for it."]}}